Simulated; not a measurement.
{"formula": "PuO(OH)", "space_group": "P2_1/m", "property": "relaxed structure and formation energy", "method": {"name": "r²SCAN+U (U = 1 eV on Pu)", "program": "dft", "known_error": "On 18 oxides and halides of Np and Pu in our tests, each left out of the fit of its elements' energies, it missed measured formation enthalpies by 0.04 eV per atom on average, but, partly against estimated enthalpies, it put some halides 0.05 to 0.27 too low."}, "notes": ["A learned potential took the relaxation's first steps, and DFT finished it. No distortion of lower symmetry was looked for, except any that an order of spins or orbitals brings, so the crystal may be unstable against one.", "The values with spin–orbit coupling rest on a further run, with no atom moved and the spins started along c. All the others leave it out.", "The hull is built from a list of measured and predicted phases of these elements, in the same method. Most of those were relaxed by a learned potential and then loosely by DFT, which in a few left the potential's cell as it was.", "The energies of the metals with a U, and of O₂, F₂ and Cl₂, each have a shift that is fitted to measured formation enthalpies.", "The density takes Pu's mass number as 244.", "The formation energy leaves out zero-point energy, which matters with so much hydrogen.", "A label such as O1 counts that element's sites, in the structure's order.", "The formation energy is relative to Pu's fitted energy, O₂'s fitted energy and H₂ molecules.", "Our list of phases has no other structure of this formula, so none was compared.", "The moments on plutonium are the spins alone, without the orbital moment, which opposes the spin and is usually as large or larger. The real moments on plutonium, and their order, may be quite different, or they may vanish. With five 5f electrons plutonium's real moment is about 1 μB at most, and with six it is zero, so a larger spin here doesn't mean a larger real moment.", "Plutonium has no stable isotope, so this crystal is radioactive.", "The formation energy isn't corrected for spin–orbit coupling.", "In our tests on NpO₂ and PuO₂, the gap in r²SCAN+U was 0.9 to 1.4 eV too narrow (against the measured gaps in McCleskey et al., J. Appl. Phys. 113, 013515, 2013).", "With spin–orbit coupling a gap in r²SCAN+U is usually too narrow, so it needn't be nearer the real one than the gap without.", "r²SCAN+U can choose the wrong magnetic order, or give one to a crystal that really has none."], "caution": "Some of these results are doubtful; see the notes after them.", "structure": {"cell": {"a": 4.378, "b": 3.82, "c": 6.265, "beta": 106.61}, "sites": [["Pu", "2e", 0.1785, 0.25, 0.3066], ["O", "2e", 0.7378, 0.25, 0.4597], ["O", "2e", 0.7457, 0.25, 0.9386], ["H", "2e", 0.5224, 0.25, 0.9305]], "relaxed_in": "r²SCAN+U (U = 1 eV on Pu)", "before_relaxation": {"source": "a calculated one from the Open Quantum Materials Database", "space_group": "P2_1/m", "cell": {"a": 4.423, "b": 3.84, "c": 6.238, "beta": 107.77}, "sites": [["Pu", "2e", 0.17, 0.25, 0.3085], ["O", "2e", 0.7366, 0.25, 0.454], ["O", "2e", 0.7451, 0.25, 0.9361], ["H", "2e", 0.5217, 0.25, 0.9297]]}}, "values": {"formation_energy_eV_per_atom": -2.643, "energy_above_hull_meV_per_atom": 66, "band_gap_eV": 1.67, "gap_is_direct": false, "least_direct_gap_eV": 1.7, "density_g_per_cm3": 9.17, "volume_Å3_per_atom": 12.55, "magnetic_order": "antiferromagnetic", "kind_of_order_is_decided_in_this_method": true, "net_moment_μB_per_formula_unit": 0.0, "band_gap_with_spin_orbit_eV": 1.37, "dimensions_of_bonding": 3, "is_polar": false, "nearest_neighbours_Å": {"O–H": 0.96, "Pu–O": 2.36}, "neighbours": {"Pu": "7 O at 2.36 to 2.53 Å", "O1": "4 Pu (1 at 2.36, 2 at 2.37 and 1 at 2.39 Å)", "O2": "1 H at 0.96 Å and 3 Pu at 2.53 Å", "H": "1 O at 0.96 Å, facing 2 O at 2.50 Å (O–H···O 123°)"}, "shortest_distances_of_other_pairs_Å": {"Pu–Pu": 3.68}, "lowest_mixture_of_other_formulas": [{"formula": "PuO2", "space_group": "Fm-3m", "share_of_atoms": 0.75, "formation_energy_eV_per_atom": -3.613, "structure_is_from": "the Materials Project"}, {"formula": "H2", "share_of_atoms": 0.25}], "energy_above_that_mixture_meV_per_atom": 66}, "notes_on_the_results": {"notes": ["Through its 7 O, Pu shares edges with 8 Pu, and corners with 2 Pu.", "Occupations of the f shells' natural orbitals, out of 1 for each spin, with U = 1 eV on Pu: Pu, majority 0.99 × 4, 0.98, 0.07, 0.04 and minority 0.05, 0.03 × 2, 0.02 × 4. These 5f orbitals are found without spin–orbit coupling, which would mix them, so the real states are combinations of them.", "The electrons with a U may settle in several states, and this is the lowest that a search found in this cell.", "The band gap is indirect, from the zone-boundary point k = (0.5, 0.5, −0.5) to Γ. The least direct gap lies at the zone-boundary point k = (0.5, 0.5, −0.5). Here k is in the reciprocal axes of the conventional cell."]}, "run_times": {"relaxation_and_ground_state": ["The learned potential PET-OMat, first guess at the structure, which DFT may not use (8 atoms): 7 s on 4 vCPUs (AMD EPYC).", "r²SCAN+U single point, 19 runs (spin-polarised): from 39 s (8 atoms, 90 k-points) to 7.6 min (16 atoms, 48 k-points, light settings) on 4 vCPUs (Intel Xeon), summing to 57 min.", "r²SCAN+U single point, 2 runs (16 atoms, 48 k-points, spin-polarised, light settings): 78 s to 1.7 min each on 16 vCPUs (Intel Xeon).", "r²SCAN+U search for the lowest filling of the orbitals, 2 runs (8 atoms, 24 k-points, spin-polarised, light settings): 71 to 73 s each on 4 vCPUs (Intel Xeon).", "r²SCAN+U relaxation (8 atoms, 90 k-points, spin-polarised, 13 steps): 11 min on 4 vCPUs (Intel Xeon).", "r²SCAN+U relaxation, 3 runs (8 atoms, spin-polarised): from 1.8 min (350 k-points, 2 steps) to 3.4 min (90 k-points, 12 steps) on 16 vCPUs, summing to 8.2 min.", "r²SCAN+U single point with band energies, 2 runs (8 atoms, 350 k-points, spin-polarised): 51 s (bands at 292 k-points) and 2.1 min (bands at 44 k-points) on 16 vCPUs.", "r²SCAN+U single point with band energies (8 atoms, 72 k-points, bands at 14 k-points, spin-polarised): 60 s on 4 vCPUs (Intel Xeon).", "r²SCAN+U+SOC single point with band energies, 2 runs (8 atoms, 72 k-points): 34 s (bands at 14 k-points) and 2.1 min (with a search for the band edges over many further k-points) on 16 vCPUs (AMD EPYC).", "Together these used 9.2 vCPU-hours."]}}